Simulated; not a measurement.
{"formula": "Rb2SnF8", "space_group": "C2/m", "property": "Mössbauer parameters", "of": {"nucleus": "119Sn"}, "method": {"name": "r²SCAN", "program": "dft", "known_error": "In our tests its isomer shifts missed 27 measured ones by 0.12 mm/s on average, and its splittings were typically a quarter off, and too large for tin(II)."}, "notes": ["The parameters are for atoms at rest. Velocities are for the γ ray of 23.87 keV. The splitting has the sign of eQVzz, for the excited level's tabulated quadrupole moment Q of −132 mb (Stone, IAEA, INDC(NDS)-0833, 2021).", "The isomer shift is against CaSnO₃ or SnO₂, from the density at the nucleus by a straight line that is fitted to the measured shifts of 27 sites. How well it ranks similar crystals hasn't been tested.", "Spin–orbit coupling is left out, which can move the gradients at and beside Sn. In our tests it moved some heavy elements' by next to nothing, and Bi's in Bi₂Se₃ by over half.", "The remaining notes are on the crystal's structure and ground state.", "The gap of a halide in r²SCAN is typically 25 to 35% too narrow, by our tests."], "values": {"sites": {"Sn": {"isomer_shift_mm_per_s": -0.24, "quadrupole_splitting_mm_per_s": -0.27, "Vzz_1e21_V_per_m2": 3.17, "asymmetry": 0.23, "Vzz_axis": "towards a neighbouring F"}}}, "structure": {"cell": {"a": 11.011, "b": 6.134, "c": 6.883, "beta": 119.48}, "sites": [["Rb", "4i", 0.2537, 0, 0.7487], ["Sn", "2a", 0, 0, 0], ["F", "4i", 0.1746, 0, 0.2933], ["F", "4i", 0.4269, 0, 0.4561], ["F", "8j", 0.0778, 0.2259, 0.8898]], "relaxed_in": "r²SCAN", "starting_structure": "a calculated one from the Alexandria database"}, "ground_state": {"method": "r²SCAN", "program": "dft", "energy_above_hull_meV_per_atom": 24, "magnetic_order": "none"}, "notes_on_the_results": {"notes": ["By Löwdin's projections, Sn's valence shell holds 0.72 s and 1.25 p electrons, of which the p orbital along the axis of Vzz holds 0.42 electrons, and the two across it 0.42 each on average. These counts move charge from anions to cations, so they compare only between sites with like neighbours, and to about 0.03 electron. In our tests an imbalance of under 0.2 electron followed the gradient poorly. In a few test crystals an s electron was worth about +3.6 mm/s of shift, and a p electron −0.4."]}, "run_times": {"this_property": ["r²SCAN single point with electric field gradients (11 atoms, 200 k-points): 20 s on 4 vCPUs (Intel Xeon).", "r²SCAN single point (11 atoms, 200 k-points): 22 s on 4 vCPUs (Intel Xeon).", "Together these used 2.8 vCPU-minutes."]}}